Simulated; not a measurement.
{"formula": "Ti6Fe5Ir", "space_group": "Immm", "property": "plasma frequency and Fermi velocity", "method": {"name": "r²SCAN", "program": "The DFT code and BoltzTraP2 26.3.1", "known_error": "In our tests on 28 metals, its plasma frequencies missed the measured ones by 13% in the median and were mostly too high, most of all in the magnets Fe and FeSn, at 1.7 and 2.6 times the measured."}, "notes": ["BoltzTraP2 interpolated the bands from 578 irreducible k-points. The sums over the Fermi surface are at 300 K, without spin–orbit coupling. The plasma frequency is Drude's, unscreened. All electrons are taken to have one mean free path λ, which isn't calculated. Correlations that make electrons heavier are left out.", "These are the figures of the magnetic order that is given, and can change much with that order.", "The remaining notes are on the crystal's structure and ground state.", "r²SCAN puts the magnetic metals Cr, Fe and Co too low in energy beside many of their compounds, so one that has been made can seem unstable, most of all where that element is among its competing phases.", "r²SCAN can give a metal moments that are too large, or that the real one lacks, and can choose the wrong order."], "structure": {"cell": {"a": 4.242, "b": 5.993, "c": 12.699}, "sites": [["Ti", "4g", 0, 0.2417, 0], ["Ti", "8l", 0, 0.2541, 0.33], ["Fe", "2b", 0, 0.5, 0.5], ["Fe", "4i", 0, 0, 0.1667], ["Fe", "4j", 0.5, 0, 0.3341], ["Ir", "2c", 0.5, 0.5, 0]], "relaxed_in": "r²SCAN", "starting_structure": "a guess, made by putting other elements into another crystal's structure, and relaxing or resizing it with learned potentials"}, "values": {"plasma_frequency_eV": 3.57, "rms_fermi_velocity_1e5_m_per_s": 4.02, "resistivity_times_mean_free_path_1e-16_ohm_m2": 16.9, "lowest_plasma_frequency_eV": 3.46, "highest_plasma_frequency_eV": 3.67, "resistivity_times_mean_free_path_along_best_axis_1e-16_ohm_m2": 15.7, "resistivity_times_mean_free_path_along_worst_axis_1e-16_ohm_m2": 18.6, "spin_polarisation_of_current_percent": 65}, "ground_state": {"method": "r²SCAN", "program": "dft", "energy_above_hull_meV_per_atom": 3, "magnetic_order": "ferrimagnetic"}, "notes_on_the_results": {"notes": ["The plasma frequency is 3.67 eV along b, 3.58 along a and 3.46 along c, with a root mean square of 3.57.", "The resistivity times λ is 15.7 × 10⁻¹⁶ Ω m² along b, 16.7 along a and 18.6 along c, with a harmonic mean of 16.9.", "The mean plasma frequency is 3.24 eV for the majority spin and 1.50 eV for the minority spin, which add in squares. In these sums the two spins have 0.29 and 0.11 states per eV and atom, with root-mean-square velocities of 4.30 and 3.19 × 10⁵ m/s. With one relaxation time, the current's spin polarisation is 65%, in favour of the majority spin."]}, "run_times": {"this_property": ["r²SCAN single point with band energies, 6 runs (12 atoms, 540 k-points, spin-polarised): from 23 s (bands at 93 k-points) to 53 s (bands at 320 k-points) on 16 vCPUs (AMD EPYC), summing to 3.8 min.", "BoltzTraP2, band interpolation and Boltzmann transport, 3 runs (12 atoms, 16 bands): from 7 s (93 irreducible k-points) to 11 s (578 irreducible k-points) on 4 vCPUs (AMD EPYC), summing to 25 s.", "Together these used 62 vCPU-minutes."]}}